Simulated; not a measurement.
{"formula": "NiIr2S4", "space_group": "Fd-3m", "property": "electric field gradients and quadrupole couplings", "method": {"name": "r²SCAN", "program": "our DFT code", "known_error": "These runs use our DFT code's usual PAW data, as the ground state did."}, "notes": ["The gradients are for atoms at rest. Vzz is the tensor's principal value of largest size. A coupling is the size of eQVzz/h, for the isotope's tabulated quadrupole moment Q (Stone, IAEA, INDC(NDS)-0833, 2021).", "Spin–orbit coupling is left out, which can move the gradients at and beside Ir. In our tests it moved some heavy elements' by next to nothing, and Bi's in Bi₂Se₃ by over half.", "The remaining notes are on the crystal's structure and ground state.", "Without a U, r²SCAN can turn an insulating sulfide or selenide with moments into a metal, as r²SCAN did GaV₄S₈ in our tests, though most such metals had no gap in HSE06 either.", "r²SCAN can give a metal moments that are too large, or that the real one lacks, and can choose the wrong order."], "caution": "Some of these results are doubtful; see the notes after them.", "values": {"sites": {"Ni": {"Vzz_1e21_V_per_m2": -1.96, "asymmetry": 0.0, "isotope": "61Ni", "quadrupole_coupling_size_MHz": 7.66, "highest_NQR_line_MHz": 3.83}, "Ir": {"Vzz_1e21_V_per_m2": -7.91, "asymmetry": 0.13, "isotope": "191Ir", "quadrupole_coupling_size_MHz": 156, "highest_NQR_line_MHz": 78.3}, "S": {"Vzz_1e21_V_per_m2": -1.34, "asymmetry": 0.0, "isotope": "33S", "quadrupole_coupling_size_MHz": 2.25, "highest_NQR_line_MHz": 1.13}}}, "structure": {"origin_choice": 2, "cell": {"a": 9.769}, "sites": [["Ni", "8a", 0.125, 0.125, 0.125], ["Ir", "16d", 0.5, 0.5, 0.5], ["S", "32e", 0.2576, 0.2576, 0.2576]], "relaxed_in": "r²SCAN", "starting_structure": "a calculated one from the Open Quantum Materials Database"}, "ground_state": {"method": "r²SCAN", "program": "our DFT code", "energy_above_hull_meV_per_atom": 18, "magnetic_order": "antiferromagnetic"}, "notes_on_the_results": {"notes": ["Among the atoms of Ir, Vzz lies along 4 different directions.", "By Löwdin's projections in our DFT code, Ir's d orbitals hold 7.83 electrons, and dxy + dx²−y² − (dxz + dyz)/2 − dz² is −0.12, with z along the axis of Vzz. These counts move charge from anions to cations, so they compare only between sites with like neighbours, and to about 0.03 electron. A positive imbalance makes Vzz more positive, but uneven p orbitals, which aren't counted, often outweigh it.", "The gradient at Ir is less sure than the known error says.", "The gradient at Ni is less sure than the known error says. In our repeats of gradients over 0.3 × 10²¹ V/m² that passed our other checks, our DFT code's and VASP's sizes differed by over a quarter at 17 of 48 sites of Ni, against 4% of the sites of most other elements.", "At Ni and S, a coarser mesh of k-points may change the gradient by up to a quarter, or by 0.04 × 10²¹ V/m² where it is small.", "The gradients are those of the magnetic state, whose order, uneven filling of the orbitals or slight distortion can give a site a gradient or an asymmetry that the structure's symmetry forbids. Where it makes a site's atoms differ, the largest is given. Vzz runs from −7.91 to −6.33 at Ir and from −1.34 to −0.80 at S. An NQR line leaves out the hyperfine field of that order, which would split it.", "The remaining notes are on the crystal's structure and ground state.", "In its magnetic order, a distortion strains the crystal by up to 0.4% and shifts atoms by up to 0.02 Å, which is averaged out in the structure that is given."]}, "run_times": {"this_property": ["Our DFT code, r²SCAN single point with electric field gradients (28 atoms, 256 k-points, spin-polarised): 2.5 min on 16 vCPUs (Intel Xeon).", "Our DFT code, r²SCAN single point with electric field gradients on a coarser k-mesh as a check (28 atoms, 108 k-points, spin-polarised): 4.0 min on 4 vCPUs (Intel Xeon).", "Our DFT code, r²SCAN single point (28 atoms, 256 k-points, spin-polarised): 61 s on 16 vCPUs (AMD EPYC).", "Together these used 72 vCPU-minutes."]}}